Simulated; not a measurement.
{"formula": "AgNi2IO6", "space_group": "R3", "property": "magnetic ground state among collinear orders", "method": {"name": "r²SCAN+U (U = 2.4 eV on Ni)", "program": "dft", "known_error": "On oxides and halides with a U in our tests, it told rightly whether a magnet has a net moment or is an antiferromagnet in 158 of 184, missed measured ordered moments by 0.3 μB on average, and gave an order to 10 of 11 that really have none. Its competing phases and elements may have used any of our builds. Put on one zero, their energies agreed within 0.13 meV per atom in nine of ten, but about one magnetic run in fifty ended in another state."}, "notes": ["The moments are spins alone, and a site's is that within a sphere whose radius is about 0.4 of its atom's shortest bond.", "A label such as Ni1 counts that element's sites, in the structure's order.", "The values with spin–orbit coupling rest on a further run, with no atom moved and the spins started along c. All the others leave it out.", "In our tests on oxides of divalent Mn or Ni, the gap in r²SCAN with a U was mostly too narrow, by up to 1.8 eV."], "caution": "Some of these results are doubtful; see the notes after them.", "values": {"magnetic_order": "ferrimagnetic", "kind_of_order_is_decided_in_this_method": true, "net_moment_μB_per_formula_unit": 0.0, "site_moments_μB": {"Ni1": 1.68, "Ni2": -1.7}, "with_spin_orbit": {"sizes_of_spin_moments_μB": {"Ni": 1.69}}, "without_it_on_the_same_k_points": {"sizes_of_spin_moments_μB": {"Ni": 1.69}}, "list_of_orders": [{"order": "the ground state's order (spins opposed in all of the Ni1–Ni2 pairs at 3.74 Å and all at 4.04 Å)", "energy_meV_per_magnetic_atom": -31}, {"order": "spins opposed in none of the Ni1–Ni2 pairs at 3.74 Å and all at 4.04 Å", "energy_meV_per_magnetic_atom": -28}, {"order": "spins opposed in 1/3 of the Ni1–Ni2 pairs at 3.74 Å and 2/3 at 4.04 Å", "energy_meV_per_magnetic_atom": -22}, {"order": "spins opposed in 2/3 of the Ni1–Ni2 pairs at 3.74 Å and 2/3 at 4.04 Å", "energy_meV_per_magnetic_atom": -21}, {"order": "parallel spins", "energy_meV_per_magnetic_atom": 0}]}, "structure": {"cell": {"a": 5.257, "c": 14.493}, "sites": [["Ag", "3a", 0, 0, 0], ["Ni", "3a", 0, 0, 0.2066], ["Ni", "3a", 0, 0, 0.723], ["I", "3a", 0, 0, 0.5268], ["O", "9b", 0.0215, 0.3555, 0.1265], ["O", "9b", 0.0837, 0.7197, 0.2774]], "relaxed_in": "r²SCAN+U (U = 2.4 eV on Ni)", "starting_structure": "a calculated one from the Alexandria database"}, "ground_state": {"method": "r²SCAN+U", "program": "dft", "energy_above_hull_meV_per_atom": 6}, "notes_on_the_results": {"notes": ["By their coarse meshes of k-points, the list's energies can be several meV off.", "Its opposed Ni moments are equal, as in an antiferromagnet, and it counts as ferrimagnetic only because no symmetry relates their sites. Spins are opposed in all of the Ni1–Ni2 pairs at 3.74 Å and in all at 4.03 Å. The pairs that O bridges at over 140° are Ni–O–Ni at 4.03 Å (146°), all opposed.", "This is the lowest state found from nine collinear starts. The list's distances and energies, per Ni, are from rougher runs with fewer k-points, on the structure relaxed from parallel spins. With the two compared states relaxed and with the full k-points, this state lies 34 meV per Ni below parallel spins. The list leaves out further states, from −13.1 up."]}}